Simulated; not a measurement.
{"property": "capture of carriers at a defect's level", "host": "β-Ga₂O₃", "formula": "Ga2O3", "space_group": "C2/m", "defect": "Be on a site of Ga next to C on a site of O", "symbol": "Be_Ga–C_O", "level": "(+1/0)", "lies_on": "site 1 of Ga's 2 kinds (4 O at a mean 1.84 Å in the crystal) and site 3 of O's 3 kinds (3 Ga at a mean 1.87 Å in the crystal)", "method": "Every value is calculated by DFT, and not measured, in our plane-wave PAW DFT code. Each is under its method's name: the screened hybrid HSE06; DD-r²SCAN, which is r²SCAN with a share of 1/ε∞ = 0.265 of unscreened exact exchange; the middle-range hybrid HISS; or plain r²SCAN, whose gap is too narrow. The cell has 170 sites, on r²SCAN's lattice, with one mean-value k-point and smooth cutoffs centred on 510 eV (HSE06 and HISS) and 540 eV (DD-r²SCAN and r²SCAN). Each charge's start came from a search of many sites, shapes and spins in r²SCAN and HSE06, on an earlier build. HSE06 relaxed those starts. To find two states that a downhill path joins, one charge's structure is then given the other charge and relaxed. Each method relaxed both states at those spins, and followed each along the line through the minima, with closed shells kept unpolarised. Lower electronic states were searched for at both minima's structures, and not at the other points. The points take a looser SCF tolerance than the default, which moved a test's energy by under 0.2 meV. Where the carrier leaves its orbital on the defect, the difference of the two curves is extended as a straight line. Levels have Kumagai and Oba's correction (Phys. Rev. B 89, 195205), and count from that method's own band edges. The ions beyond the cell are added, as a second vibration that a point charge displaces, to the relaxation energies, Huang–Rhys factors, light, barriers and cross-sections. Cross-sections follow Alkauskas, Yan and Van de Walle (Phys. Rev. B 90, 075202), on each method's anharmonic curves. All take HSE06's electron–phonon coupling with the bands within 26 meV of the edge, uncorrected for the cell's charge, and a point charge's Sommerfeld factor at HSE06's harmonic mean mass. That analysis is by our own code. There is no spin–orbit coupling, dispersion term, vibrational entropy or narrowing of the gap by vibrations.", "lab_check": {"result": "This kind missed most of the marks that were set before it was compared with measurements. Only its levels passed. The figures are HSE06's, mostly for Si, Ge and GaN, and no gate oxide or silicon nitride was checked.", "levels": "Passed in HSE06 and DD-r²SCAN, and missed in the other two. 55 of 57 were found, and missed by 0.13 eV on average (10% of the gap), and by up to 0.67. DD-r²SCAN's missed by 0.13, HISS's by 0.18 and r²SCAN's by 0.28. Differences within a host missed by 0.14 eV, which is 90% of their mean size, though those over 0.2 eV had the right sign in 93% of pairs. The only three in oxides (Ga₂O₃ and ZnO) were all about 0.4 eV too shallow (34 to 71% of their depth). HSE06's gaps of GaN and AlN are 8% too narrow, and the other hybrids' 5 to 16% too wide. Oxides' gaps may be further off.", "relaxation_energies": "Missed. 20 were too large by 0.17 eV on average (53% of the measured mean), as an offset and not a factor, and the other hybrids' were larger still. In GaN about 0.07 eV of that comes from how the measured ones are defined. Changes within a host were good to 28%, and those over 0.1 eV had the right sign in 96% of pairs. Ten phonon energies were 37% too low, largely as they leave out the ions beyond the cell.", "light": "Missed. All 16 energies were too low, by 0.45 eV on average (17%; DD-r²SCAN's missed by 12% and HISS's by 11%) and by up to 1.3 in ZnO, though changes over 0.2 eV within a host all had the right sign. Ten widths in GaN were within 11% on average, but their order was unreliable.", "cross_sections": "Missed badly. 30 of 44 got a value. The 16 that release under three times their relaxation energy were off by a median factor of 10, and by up to 10⁵. The other 14 were off by a median factor of about 6,000, and by up to 10¹⁰ or more, nearly all too low, as were all 7 at attractive centres.", "barriers": "Missed. The cross-sections' own had a value for only 11, which missed by 0.02 eV on average, or as much as their size. Of the 16 classical barriers on the curves, 8 were under 0.1 eV, and the rest were 0.12 to 2.3 eV. So a high barrier or a small cross-section here doesn't show that the real capture is slow."}, "known_error": "A random sample, of 69 levels of 25 defects, was repeated in HSE06 in a cell about twice as large, at one k-point. In gaps over 2 eV the levels moved by 0.3% of the gap on average, the relaxation energies by 1.5% of their mean and the barriers by 5% of theirs. In narrower gaps those were 1.3%, 7% and 27%, the last mostly in a few cases. Cross-sections typically moved under twofold, but at worst by over 10⁵ (in Ge). By the later, fuller set of those repeats, about one in nine distances between the minima, and one in seven Huang–Rhys factors, moved by 10% or more. Searching 26 crossings in all coordinates changed their barriers by about 20% of their mean, and lowered 5 by over 0.1 eV. In a small cell, VASP's HSE06 repeated 172 sums of the two relaxation energies to 0.3% of their mean in the wider gaps, and to 0.5% in the narrower. In one more it ended in another electronic state, and was 55% higher. A barrier that rests on an extended curve is rough. Searching 61 defects again, with three times the random moves, found a lower state at 7 of their 183 stable charges (4%).", "definitions": "Q is the mass-weighted distance along the straight line from the higher charge's minimum (x = 0) to the lower's (x = 1). A charge's relaxation energy is its energy at the other's structure above its own minimum. Its phonon energy is from the cell's curvature along Q about that minimum, and its Huang–Rhys factor counts the phonons in its relaxation. A barrier on the curves is the least classical energy at which the two states meet, with the carrier at its band's edge. Tunnelling or a crossing off the line can make a real activation energy far lower, and a repulsive centre's field adds to it. Marcus's is (released − λ)²/4λ, for the mean relaxation energy λ, where the two are within twofold. A capture is inverted if it releases more than the final charge's relaxation energy. Light's energies are vertical ones, between the level and that band's edge. They're given where they lie in the gap and both charges keep the carrier on the defect, and don't show that it glows. A width is at half height, for a Gaussian. It takes one vibration along the line for all those in the cell, and so is narrower than they would give wherever soft and stiff ones both take part. A cross-section is for direct capture by many phonons alone, into one final structure, and is the coefficient over √(3kT/m), with the density-of-states mass. It leaves out capture through excited or hydrogen-like states, other vibrations, Auger capture and light, so a real one can be far larger. The carrier is taken to be in its band, though many oxides trap holes by themselves. A host's atom between the sites, with an empty site beside it, has sometimes just swung aside by about 1 Å, with its bonds whole. A small v is a vacancy.", "notes_with_values_in_HSE06_unless_they_name_another_method": ["In this host HSE06 traps a hole with no defect, about 0.24 eV from its band's edge. So a defect binds one only by as much as its level is deeper than that.", "Some of these results are doubtful; see the notes after them."], "band_gap_eV": {"HSE06": 4.21, "DD-r²SCAN": 5.54, "HISS": 5.39, "r²SCAN": 3.02}, "level_above_valence_band_eV": {"HSE06": 3.58, "DD-r²SCAN": 4.26, "HISS": 4.28, "r²SCAN": 2.56}, "distance_between_the_minima_u½Å": {"HSE06": 6.75, "DD-r²SCAN": 6.87, "HISS": 6.95, "r²SCAN": 6.68}, "longest_move_of_an_atom_Å": {"HSE06": 0.9, "DD-r²SCAN": 0.94, "HISS": 0.94, "r²SCAN": 0.9}, "part_of_each_relaxation_energy_from_ions_beyond_the_cell_eV": 0.3, "states": [{"charge": 1, "net_spin_μB": 0, "structure_in_HSE06": "One C lies between the sites, with 1 O at 1.26 Å, 1 Be at 1.69 Å and 1 Ga at 2.04 Å. A 3-fold site of O is empty, 2.16 Å from the Be and 1.26 Å from the C. Those two atoms are 1.69 Å apart. Of the host's other atoms, these have drawn apart: Ga–O from 1.94 to 2.59 Å.", "relaxation_energy_eV": {"HSE06": 1.97, "DD-r²SCAN": 2.09, "HISS": 2.13, "r²SCAN": 1.8}, "phonon_energy_meV": {"HSE06": 25, "DD-r²SCAN": 26, "HISS": 27, "r²SCAN": 25}, "Huang_Rhys_factor": {"HSE06": 69.0, "DD-r²SCAN": 72.0, "HISS": 73.0, "r²SCAN": 64.0}}, {"charge": 0, "net_spin_μB": 1, "structure_in_HSE06": "One O lies between the sites, with 1 C at 1.42 Å, 1 Be at 1.63 Å, 2 Ga at 2.13 to 2.69 Å and 2 O at 2.55 to 2.62 Å. One Be lies 0.44 Å from a 4-fold site of Ga, with 3 O at 1.56 to 1.63 Å and 1 C at 1.86 Å. One C lies 0.41 Å from a 3-fold site of O, with 1 O at 1.42 Å, 1 Be at 1.86 Å and 2 Ga at 1.91 to 2.05 Å. A 3-fold site of O is empty, 1.14 Å from the O, 2.21 Å from the Be and 2.55 Å from the C.", "relaxation_is_a_rough_one_from_an_extended_curve_in": "HSE06, DD-r²SCAN, HISS and r²SCAN", "relaxation_energy_eV": {"HSE06": 1.58, "DD-r²SCAN": 1.69, "HISS": 1.76, "r²SCAN": 1.59}, "phonon_energy_meV": {"HSE06": 39, "DD-r²SCAN": 41, "HISS": 42, "r²SCAN": 38}, "Huang_Rhys_factor": {"HSE06": 36.0, "DD-r²SCAN": 38.0, "HISS": 39.0, "r²SCAN": 38.0}}], "electron_capture": {"reaction": "Be_Ga–C_O(+1) + e⁻ → Be_Ga–C_O(0)", "centre": "attractive", "energy_released_eV": {"HSE06": 0.63, "DD-r²SCAN": 1.29, "HISS": 1.11, "r²SCAN": 0.46}, "barrier_rests_on_an_extended_curve_in": "DD-r²SCAN and r²SCAN", "barrier_on_the_curves_eV": {"DD-r²SCAN": 0.07}, "Marcus's_barrier_eV": {"HSE06": 0.18, "DD-r²SCAN": 0.05, "HISS": 0.09, "r²SCAN": 0.22}, "absorbed_light_that_frees_the_carrier_eV": {"HSE06": 2.6, "DD-r²SCAN": 3.38, "HISS": 3.24, "r²SCAN": 2.26}, "doubts_on_the_cross_section": "The coupling along the line is very weak, as it is where symmetry forbids it, so other vibrations, or a band just past the edge, may carry the capture. An attractive centre often captures much faster through its hydrogen-like states.", "direct_multiphonon_cross_section_at_300_K_cm²": {"HSE06": 1.3e-20, "DD-r²SCAN": 2.9e-16, "HISS": 8.9e-18, "r²SCAN": 1.2e-21}, "its_range_among_the_hybrids_in_decades": 4.3, "in_HSE06": {"coupling_eV_per_u½Å": 0.0021, "coupling_taken_at": "Be_Ga–C_O(0)", "Sommerfeld_factor_at_300_K": 7.7, "coefficient_at_300_K_cm³_per_s": 3e-13, "cross_section_cm²": {"150 K": 2e-24, "450 K": 3e-19}, "its_activation_energy_near_300_K_eV": 0.24}}, "hole_capture": {"reaction": "Be_Ga–C_O(0) + h⁺ → Be_Ga–C_O(+1)", "centre": "neutral", "energy_released_eV": {"HSE06": 3.58, "DD-r²SCAN": 4.26, "HISS": 4.28, "r²SCAN": 2.56}, "barrier_on_the_curves_eV": {"DD-r²SCAN": "over 2.5", "HISS": "over 2.5"}, "Marcus's_barrier_eV": {"HSE06": 0.46, "DD-r²SCAN": 0.74, "HISS": 0.7, "r²SCAN": 0.11}, "emitted_light_eV": {"HSE06": 1.61, "DD-r²SCAN": 2.16, "HISS": 2.15, "r²SCAN": 0.76}, "its_width_at_0_K_eV": {"HSE06": 0.42, "DD-r²SCAN": 0.42, "HISS": 0.42, "r²SCAN": 0.41}, "doubts_on_the_cross_section": "In HSE06 and r²SCAN the curves cross close to the minimum at which the coupling was taken, where a coupling that is linear in the move vanishes, so the cross-section may be off tenfold or more, mostly by being too small.", "direct_multiphonon_cross_section_at_300_K_cm²": {"HSE06": "under 1e-24", "DD-r²SCAN": "under 1e-24", "HISS": "under 1e-24", "r²SCAN": 3.2e-19}, "in_HSE06": {"coupling_eV_per_u½Å": 0.011, "coupling_taken_at": "Be_Ga–C_O(0)", "Sommerfeld_factor_at_300_K": 1.0}}, "agreement_between_methods": {"the_level_lies": {"in the gap's upper half": "HSE06, DD-r²SCAN, HISS and r²SCAN"}, "the_lower_barrier_on_the_curves_is": {"the electron's": "HSE06, DD-r²SCAN and HISS", "neither, within 0.05 eV or both too high": "r²SCAN"}, "the_electron's_capture_is": {"not inverted": "HSE06, DD-r²SCAN, HISS and r²SCAN"}, "the_hole's_capture_is": {"inverted": "HSE06, DD-r²SCAN, HISS and r²SCAN"}, "range_of_λ_among_the_hybrids_as_percent_of_its_mean": 9}, "atoms_in_HSE06": {"orbital_that_takes_the_carrier": "By Löwdin's projections at x = 0.5 and one k-point, which can make like atoms differ, it has 48% on C1 (mostly p), 18% on O1 (mostly p) and 11% on Ga2 (mostly p), and 2% on the half of the atoms that is furthest from the defect.", "bonds_and_near_distances_that_change_most_Å_from_+1_to_0": ["Ga2–C1 3.233 → 2.055", "O1–Be1 2.397 → 1.630", "Ga2–O4 1.885 → 2.085", "Be1–C1 1.689 → 1.864", "Ga3–O1 1.970 → 2.134", "O1–C1 1.264 → 1.417"], "columns": "atom | place at x = 0, in Å from the defect's middle | move to x = 1, in Å | moments at x = 0 and 1, in μB | Bader charges likewise", "nearest_atoms": ["Be1 | -0.37 1.05 0.50 | 0.00 -0.12 -0.33 | 0.00 0.07 | 1.72 1.73", "C1 | -0.24 -0.22 -0.60 | 0.70 -0.46 0.34 | 0.00 0.53 | 0.03 -0.48", "O1 | -0.60 0.21 -1.73 | 0.38 -0.11 0.50 | 0.00 0.15 | -1.25 -1.31", "O2 | 0.54 2.24 0.25 | 0.01 -0.06 -0.07 | 0.00 0.01 | -1.48 -1.47", "O3 | -1.71 0.82 1.24 | 0.07 -0.06 -0.12 | 0.00 0.02 | -1.47 -1.48", "Ga1 | -0.45 -2.23 -0.33 | 0.02 -0.14 0.11 | 0.00 0.04 | 1.74 1.77", "Ga2 | 2.75 -0.83 0.46 | -0.33 0.09 -0.12 | 0.00 0.05 | 2.00 1.88", "Ga3 | -0.48 -1.02 -3.27 | 0.03 0.05 0.21 | 0.00 0.02 | 2.04 2.03", "O4 | 4.52 -0.83 1.10 | -0.15 0.01 -0.02 | 0.00 0.00 | -1.35 -1.34"]}, "curves_in_HSE06": {"columns": "x | Q in u½Å | the cell's energy in eV above its own minimum, of Be_Ga–C_O(+1) | of Be_Ga–C_O(0). Brackets mark a point that the curve leaves out, as one charge's electrons are changing their state there or before it, and a dash one that wasn't obtained.", "points": ["-0.78 | -5.28 | 2.578 | (3.609)", "-0.58 | -3.89 | 1.397 | (2.434)", "-0.39 | -2.62 | 0.615 | (1.652)", "-0.21 | -1.40 | 0.168 | (1.202)", "0.00 | 0.00 | 0.000 | (1.009)", "0.12 | 0.84 | 0.052 | (0.983)", "0.25 | 1.69 | 0.195 | 0.917", "0.38 | 2.53 | 0.402 | 0.794", "0.50 | 3.37 | 0.647 | 0.643", "0.62 | 4.22 | 0.904 | 0.469", "0.75 | 5.06 | 1.153 | 0.275", "0.88 | 5.91 | 1.392 | 0.091", "1.00 | 6.75 | 1.672 | 0.000", "1.17 | 7.88 | 2.357 | 0.294", "1.23 | 8.30 | 2.814 | 0.628", "1.32 | 8.92 | 3.795 | 1.444", "1.41 | 9.49 | 5.145 | 2.653"]}, "host_crystal": {"primitive_cell_Å": ["0.0000 3.0398 0.0000", "-1.3888 0.0000 5.6410", "6.1283 -1.5199 0.0022"], "supercell_matrix": [[-2, -2, -1], [-4, 1, 0], [1, -1, -2]], "nearest_image_Å": 12.6, "means_over_directions_in_r²SCAN": {"optical_permittivity": 3.78, "static_permittivity": 11.0, "mean_longitudinal_optical_phonon_meV": 80}, "masses_of_one_band_and_valley_in_HSE06": {"electron": {"density_of_states": 0.27, "harmonic_mean": 0.27}, "hole": {"density_of_states": 3.7, "harmonic_mean": 3.6}}}, "notes_on_the_results": {"notes_with_values_in_HSE06_unless_they_name_another_method": ["In Be_Ga–C_O(+1), C has left its site.", "At the other charge's structure Be_Ga–C_O(+1) has a lower electronic state than the one whose values are given: by 0.09 eV in HSE06 (net spin 0 μB), 0.19 eV in DD-r²SCAN (net spin 0 μB), 0.10 eV in HISS (net spin 0 μB) and 0.14 eV in r²SCAN (net spin 0 μB).", "This Be_Ga–C_O(0) lies 0.27 eV above the lowest that was found at that charge, and so is metastable. The level between the two charges' lowest states is at 3.31 eV from the valence band's edge.", "Be_Ga–C_O(0) is never the lowest charge (a negative U), by at least 0.11 eV: +1 and -1 are equal at 3.20 eV from the valence band's edge.", "In HSE06, DD-r²SCAN, HISS and r²SCAN an atom moves by over 0.6 Å, so one straight vibration describes the change only roughly.", "In DD-r²SCAN and HISS the bound on the hole's barrier holds only on this straight line. Two parabolas with the mean relaxation energy would cross at under half that height, so a bent path may be far lower."]}, "run_times": ["HSE06 relaxation and search for lower electronic states in our DFT code, 4 runs (170 atoms): 25 to 45 s each on one H100.", "HSE06 in our DFT code: both charges' relaxations, the points of both curves, and the searches for lower electronic states (170 atoms): 253 s on one H100.", "HSE06 relaxation of the perfect supercell, and band edges in the primitive cell, in our DFT code (170 atoms): 19 s on one H200.", "HSE06 electron–phonon couplings with the band edges in our DFT code (170 atoms): 121 s on one H100.", "DD-r²SCAN in our DFT code: both charges' relaxations, the points of both curves, and the searches for lower electronic states (170 atoms): 387 s on one H100.", "DD-r²SCAN relaxation of the perfect supercell, and band edges in the primitive cell, in our DFT code (170 atoms): 17 s on one H200.", "HISS in our DFT code: both charges' relaxations, the points of both curves, and the searches for lower electronic states (170 atoms): 355 s on one H100.", "HISS relaxation of the perfect supercell, and band edges in the primitive cell, in our DFT code (170 atoms): 51 s on one H200.", "r²SCAN in our DFT code: both charges' relaxations, the points of both curves, and the searches for lower electronic states (170 atoms): 1,272 s on 32 vCPUs (Intel Xeon 6975P-C).", "r²SCAN relaxation of the perfect supercell, and band edges in the primitive cell, in our DFT code (170 atoms): 20 s on 32 vCPUs (AMD EPYC)."]}